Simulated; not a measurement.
{"formula": "C16H18Cs2N4O12V2", "space_group": "P-1", "property": "lattice thermal conductivity", "of": {"temperature_K": 600}, "method": {"name": "the phonons' Boltzmann equation with three-phonon, four-phonon and isotope scattering, and wave-like tunnelling between branches, on forces from r²SCAN+rVV10", "program": "The DFT code, phono3py 4.13 and FourPhonon 1.3, with our own scripts for the force constants", "known_error": "In our tests near 300 K, some in PBEsol, crystals that were too anharmonic for this method or had imaginary modes came out at 0.3 to 4 times the measured value."}, "notes": ["Wavevectors q are in the reciprocal axes of the conventional cell.", "The remaining notes are on the crystal's structure and ground state.", "The gap in r²SCAN+rVV10 is typically 20 to 30% too narrow, by our tests."], "caution": "Some of these results are doubtful; see the notes after them.", "structure": {"cell": {"a": 7.274, "b": 9.135, "c": 10.019, "alpha": 65.08, "beta": 82.89, "gamma": 76.58}, "sites": [["Cs", "2i", 0.1939, 0.2226, 0.4532], ["V", "2i", 0.2865, 0.7496, 0.7323], ["C", "2i", 0.071, 0.5525, 0.965], ["C", "2i", 0.1818, 0.098, 0.0117], ["C", "2i", 0.1894, 0.9941, 0.1616], ["C", "2i", 0.3146, 0.1957, 0.9489], ["C", "2i", 0.3272, 0.9892, 0.2481], ["C", "2i", 0.4125, 0.7016, 0.0353], ["C", "2i", 0.4529, 0.1964, 0.0348], ["C", "2i", 0.4582, 0.0926, 0.1874], ["O", "2i", 0.0455, 0.6284, 0.3076], ["O", "2i", 0.089, 0.6164, 0.8233], ["O", "2i", 0.155, 0.8706, 0.5922], ["O", "2i", 0.2661, 0.4882, 0.5531], ["O", "2i", 0.4148, 0.9112, 0.7267], ["O", "2i", 0.451, 0.6219, 0.6867], ["N", "2i", 0.1708, 0.5768, 0.0509], ["N", "2i", 0.2922, 0.6777, 0.9643], ["H", "2i", 0.0698, 0.4171, 0.6552], ["H", "2i", 0.0866, 0.6047, 0.2201], ["H", "2i", 0.0736, 0.1029, 0.9442], ["H", "2i", 0.0888, 0.9136, 0.2121], ["H", "2i", 0.2189, 0.5588, 0.4545], ["H", "2i", 0.313, 0.2755, 0.8323], ["H", "2i", 0.3425, 0.5452, 0.581], ["H", "2i", 0.3322, 0.9082, 0.3645], ["H", "2i", 0.4128, 0.6362, 0.1548]], "relaxed_in": "r²SCAN+rVV10", "starting_structure": "a measured one from the Crystallography Open Database"}, "values": {"conductivity_W_per_m_K": null}, "ground_state": {"method": "r²SCAN+rVV10", "program": "dft", "energy_above_hull_meV_per_atom": 184, "magnetic_order": "none"}, "notes_on_the_results": {"notes": ["The conductivity isn't settled, since the calculation gives its phonons a mean width of 35.2% of their frequencies, counting none as over 100%, which is too wide for the method, whose limit is 8%. That width may be the method's error, since the crystal has stiff bonds, with phonons up to 3562 cm⁻¹, and where such bonds swing, as in a molecular ion, this method can overstate four-phonon scattering. Without four-phonon scattering, whose calculated rates are unsure once they are so high, the mean width would be 6.6%. The fitted force constants give no imaginary phonon.", "Much of the heat would pass by tunnelling between modes, which this method overestimates in a crystal of weakly bound layers, chains or molecules. The solution itself came to 2.16 W/(m K), as a mean over directions. That and the figures below may be far off, and count as no values. In our tests, crystals that were too anharmonic mostly came out at 0.4 to 0.9 times their measured conductivities, but CuI at 4 times. The force constants were fitted to the forces in 142 randomly displaced supercells, with Born charges found by perturbation theory with r²SCAN.", "By direction, the solution came to 2.26 W/(m K) along a, 1.36 along b and 2.74 along c, and its principal values are 0.55, 2.59 and 3.35. The lowest lies 39° from b. The lowest isn't settled, since much of it is tunnelling between modes, which this method overestimates across weakly bound layers or chains.", "The heat capacity is 2.60 MJ/(m³ K). In displacements as large as classical thermal motion's, the cubic forces are 19% of the harmonic ones. The strongest bonds set that figure, which says little of a loosely held atom. Over all the modes, most of which carry little heat, the phonons' widths are on average 35.2% of their frequencies, and would be 6.6% without four-phonon scattering. Four-phonon collisions make 53% of the scattering of those that carry the heat.", "Half of the heat is carried by phonons below 29 cm⁻¹, and nine tenths below 170, in a spectrum that reaches 3562 and whose widest gap runs from 1682 to 3118. Half is carried by free paths of over 1.3 nm, in modes that hold 0.41% of the heat capacity. Half is carried by phonons that are faster than 1.6 km/s, and half by those that live longer than 0.84 ps. These medians follow whichever modes still carry the heat, so more scattering can raise them.", "By frequency, in steps of 50 cm⁻¹ from zero, the shares of the heat are 73, 14, 2, 2, 2, 1, 1 and 1%, with 5% above 400. By branch, counted from the lowest at each wavevector, the first 6 carry 15, 34, 19, 2, 2 and 2%, and the other 156 together 25%.", "These are the 8 modes with the largest shares of the heat on this mesh of 75 wavevectors, each with its number of equivalent wavevectors, its frequency, speed and lifetime, and their joint share: branch 3 at q = (0, 1/5, 0), ×2, 29 cm⁻¹, 3.6 km/s, 1.9 ps, 10.6%; branch 2 at q = (1/5, 0, 0), ×2, 22 cm⁻¹, 2.5 km/s, 2.2 ps, 7.7%; branch 2 at q = (1/5, 1/5, 0), ×2, 28 cm⁻¹, 2.1 km/s, 2.0 ps, 4.4%; branch 2 at q = (0, 1/5, 0), ×2, 19 cm⁻¹, 2.2 km/s, 1.8 ps, 3.8%; branch 2 at q = (−1/5, 1/5, 1/3), ×2, 33 cm⁻¹, 2.4 km/s, 1.3 ps, 3.4%; branch 2 at q = (0, 1/5, 1/3), ×2, 26 cm⁻¹, 2.4 km/s, 0.84 ps, 3.4%; branch 2 at q = (1/5, −1/5, 0), ×2, 25 cm⁻¹, 2.4 km/s, 1.3 ps, 3.1%; branch 1 at q = (1/5, −1/5, 0), ×2, 19 cm⁻¹, 1.7 km/s, 2.5 ps, 3.0%. The modes nearest Γ also stand for the longer waves that the mesh misses, so their shares, and those of the lowest frequencies, depend on the mesh. The four-phonon rates are sampled at random, so the lifetime and share of a mode that is scattered mostly that way can be far off.", "It would be 6% higher without four-phonon scattering, the same with one isotope of each element, and the same by relaxation times. Tunnelling between modes gives 97% of it, or 2.1 W/(m K), which is left out of the shares of the heat above. In grains of 100 nm, whose walls scatter every phonon, it is 2.16 W/(m K), or 100% as much. That includes 2.1 W/(m K) of tunnelling, which was calculated again with the walls' scattering added to the modes' widths. Of the heat in those grains, tunnelling aside, half is carried below 29 cm⁻¹ and nine tenths below 179, and the lowest three branches carry 68%. Tunnelling isn't calculated again for the mean values without four-phonon scattering and with one isotope of each element, but is held at 2.1 W/(m K).", "By the fitted force constants, the lowest optical mode at Γ is 43 cm⁻¹, with 86% of its kinetic energy on Cs; and the lowest mode of the waves that double the cell, at q = (1/2, 1/2, 0), is 15 cm⁻¹, with 34% of its kinetic energy on Cs, 30% on C, 20% on O and 11% on V. Under 40 cm⁻¹ the fit can be off by tens of cm⁻¹, and can hide a weak instability. A mode can be low because its atoms are heavy, so these shares needn't show which atom is held most loosely.", "At 600 K its phonons are strongly damped. Heat then also shifts their frequencies, which is left out, and can change the value by a third or more. The widths and the four-phonon share may be too high, and the conductivity too low, since the crystal has stiff bonds, with phonons up to 3562 cm⁻¹, and where such bonds swing, as in a molecular ion, this method can overstate four-phonon scattering. Hydrogen's zero-point motion is large, and its effect on the force constants is left out. In our test, r²SCAN gave LiH 1.5 times its measured conductivity, and NaH 3 times a pressed pellet's.", "In its harmonic spectrum, by frozen waves, a mode at Γ or on the zone's boundary is too soft, beside the calculation's noise, to be sure of its frequency or that it's real."]}, "run_times": {"this_property": ["Drawing of randomly displaced supercells: 24 s on 4 vCPUs (Intel Xeon).", "r²SCAN+rVV10 single point, 146 runs: from 6 s (162 atoms, 4 k-points) to 96 s (270 atoms, 9 k-points) on 16 vCPUs, summing to 65 min.", "r²SCAN DFPT permittivity and Born charges with their ground state (54 atoms, 36 k-points, further k-points of its own for the field's response): 3.7 min on 16 vCPUs (Intel Xeon).", "phono3py and FourPhonon, phonon Boltzmann transport with three-phonon scattering and randomly sampled four-phonon processes, after a fit of force constants to given forces (54 atoms, 75 three-phonon q-points): 1.8 h on 16 vCPUs (Intel Xeon).", "Together these used 47 vCPU-hours."]}}